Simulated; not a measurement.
{"formula": "Cs4CuSb2Br12", "space_group": "C2/m", "property": "electric field gradients and quadrupole couplings", "method": {"name": "r²SCAN+U+rVV10 (U = 3 eV on Cu)", "program": "dft", "known_error": "In our tests on 74 crystals, none a known magnet or with a U, 83 quadrupole couplings lay typically 10% from the measured ones, but small ones can be far off, and in four salts with nearly degenerate d orbitals Fe's Mössbauer splittings were mostly 1.6 to 3 times too large."}, "notes": ["The gradients are for atoms at rest. Vzz is the tensor's principal value of largest size. A coupling is the size of eQVzz/h, for the isotope's tabulated quadrupole moment Q (Stone, IAEA, INDC(NDS)-0833, 2021). A site's number counts its element's sites in the structure's order.", "Spin–orbit coupling is left out, which can move the gradients at and beside Sb. In our tests it moved some heavy elements' by next to nothing, and Bi's in Bi₂Se₃ by over half."], "caution": "The crystal's structure or ground state is in some doubt; see the notes after the results.", "structure": {"cell": {"a": 13.467, "b": 7.597, "c": 13.454, "beta": 111.24}, "sites": [["Cs", "4i", 0.1231, 0, 0.3728], ["Cs", "4i", 0.3737, 0, 0.1232], ["Cu", "2a", 0, 0, 0], ["Sb", "4i", 0.2502, 0, 0.7449], ["Br", "4i", 0.1262, 0, 0.8735], ["Br", "4i", 0.3741, 0, 0.6249], ["Br", "8j", 0.116, 0.2347, 0.1169], ["Br", "8j", 0.1274, 0.2494, 0.625]], "relaxed_in": "r²SCAN+U+rVV10 (U = 3 eV on Cu)", "starting_structure": "a guess, made by putting other elements into another crystal's structure, and relaxing or resizing it with learned potentials"}, "values": {"sites": {"Cs1": {"Vzz_1e21_V_per_m2": 0.68, "asymmetry": 0.33, "isotope": "133Cs", "quadrupole_coupling_size_MHz": 0.056, "highest_NQR_line_MHz": 0.012}, "Cs2": {"Vzz_1e21_V_per_m2": 0.46, "asymmetry": 0.53, "isotope": "133Cs", "quadrupole_coupling_size_MHz": 0.038, "highest_NQR_line_MHz": 0.008}, "Cu": {"Vzz_1e21_V_per_m2": -2.29, "asymmetry": 0.05, "Vzz_axis": "towards a neighbouring Br", "isotope": "63Cu", "quadrupole_coupling_size_MHz": 12.2, "highest_NQR_line_MHz": 6.09}, "Sb": {"Vzz_1e21_V_per_m2": -3.31, "asymmetry": 0.42, "isotope": "121Sb", "quadrupole_coupling_size_MHz": 43.5, "highest_NQR_line_MHz": 12.6}, "Br1": {"Vzz_1e21_V_per_m2": 29.2, "asymmetry": 0.0, "isotope": "79Br", "quadrupole_coupling_size_MHz": 218, "highest_NQR_line_MHz": 109}, "Br2": {"Vzz_1e21_V_per_m2": 30.0, "asymmetry": 0.01, "isotope": "79Br", "quadrupole_coupling_size_MHz": 224, "highest_NQR_line_MHz": 112}, "Br3": {"Vzz_1e21_V_per_m2": 36.5, "asymmetry": 0.06, "isotope": "79Br", "quadrupole_coupling_size_MHz": 272, "highest_NQR_line_MHz": 136}, "Br4": {"Vzz_1e21_V_per_m2": 36.6, "asymmetry": 0.01, "isotope": "79Br", "quadrupole_coupling_size_MHz": 274, "highest_NQR_line_MHz": 137}}}, "ground_state": {"method": "r²SCAN+U+rVV10", "program": "dft", "energy_above_hull_meV_per_atom": 0, "magnetic_order": "none"}, "notes_on_the_results": {"notes": ["By Löwdin's projections, Cu's d orbitals hold 9.76 electrons, and dxy + dx²−y² − (dxz + dyz)/2 − dz² is −0.14, with z along the axis of Vzz. These counts move charge from anions to cations, so they compare only between sites with like neighbours, and to about 0.03 electron. A positive imbalance makes Vzz more positive, but uneven p orbitals, which aren't counted, often outweigh it.", "At Cs1, Cs2, Sb, Br1, Br2, Br3 and Br4, a coarser mesh of k-points may change the gradient by up to a quarter, or by 0.04 × 10²¹ V/m² where it is small.", "The remaining notes are on the crystal's structure and ground state.", "The ground state's Fermi level lies about 0.3 eV below a gap of about 1.7 eV, with 1 hole between them for every 19 atoms.", "The crystal comes out as a metal with its U, which suits insulators: a U favours moments, and an order of charges or orbitals that would open a gap can be missed."]}, "run_times": {"this_property": ["r²SCAN+U+rVV10 single point with electric field gradients, 2 runs (19 atoms): 44 s (160 k-points) and 67 s (288 k-points) on 16 vCPUs (Intel Xeon).", "r²SCAN+U+rVV10 single point (19 atoms, 160 k-points): 75 s on 16 vCPUs (Intel Xeon).", "Together these used 50 vCPU-minutes."]}}